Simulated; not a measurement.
{"formula": "Ca3AsN", "space_group": "Pnma", "property": "orbital make-up of the electronic states", "method": {"name": "r²SCAN, with Löwdin's projections of the states", "program": "our DFT code", "known_error": "In our tests on 61 crystals, our DFT code and VASP agreed within 0.05 eV on a centre and 1 point on a share nine times in ten, but another choice of orbitals often changes a share by 10 to 60% of itself, and typically moves a centre by 0.1 eV, or by 0.3 for an early metal's d and 0.7 for a metal's p."}, "notes": ["Our DFT code projects the states on free atoms' orbitals, made orthogonal by Löwdin's method, and our own script averages over energy, so counts and shares are approximate.", "A shell's centre is the mean energy of the middle 80% of its filled states, over all its element's atoms, and its marks are the means around their 10% and 90% points. Its count includes its share of the bonds, so a formally empty shell has one too.", "What a shell has below the lowest energy that is counted, as in the 2s bands of N, O and F, is left out, so its count can be short.", "Energies are from the valence-band top, and states are counted down to −12 eV, or −17 for As 4s. A shell may have gaps between its marks, so its centre is a mean and needn't be a level. Weight in a distant band can pull a mark far out, and the centre too.", "The shares of the highest filled and the lowest empty state are means over any states that are degenerate with them. Those within 0.3 eV can differ, since a flatter band nearby can outweigh that state.", "The rest of the states lies in shells that aren't named, such as most elements' outer s, or in no orbital, as between the atoms. Most metals' empty p shells aren't projected on, so their neighbours' counts and shares take in part of that weight.", "The empty d shell of Ca is projected on for the shares, and not for the counts.", "The d shell of Ca is wide enough to take in part of the neighbours' states, so its weight in the filled states can be too high.", "The remaining notes are on the crystal's structure and ground state.", "The gap in r²SCAN is typically 20 to 30% too narrow, by our tests."], "values": {"filled_shells": {"As 4s": {"electrons_per_atom": 1.8, "centre_eV": -9.77, "lower_mark_eV": -9.9, "upper_mark_eV": -9.6}, "As 4p": {"electrons_per_atom": 4.9, "centre_eV": -1.72, "lower_mark_eV": -2.7, "upper_mark_eV": -1.0}, "N 2p": {"electrons_per_atom": 4.9, "centre_eV": -1.39, "lower_mark_eV": -2.5, "upper_mark_eV": -0.7}}, "shares_within_0.3_eV_of_the_valence_band_top_percent": {"N 2p": 59, "As 4p": 28, "Ca 3d": 11, "the rest": 3}, "shares_within_0.3_eV_of_the_conduction_band_bottom_percent": {"Ca 3d": 84, "As 4p": 2, "the rest": 13}, "shares_of_the_highest_filled_state_percent": {"N 2p": 59, "As 4p": 34, "Ca 3d": 4, "the rest": 3}, "shares_of_the_lowest_empty_state_percent": {"Ca 3d": 86, "the rest": 14}}, "structure": {"cell": {"a": 6.699, "b": 9.502, "c": 6.701}, "sites": [["Ca", "4c", 0.0062, 0.25, 0.0396], ["Ca", "8d", 0.2186, 0.0204, 0.7186], ["As", "4c", 0.4834, 0.25, -0.0019], ["N", "4a", 0, 0, 0]], "relaxed_in": "r²SCAN", "starting_structure": "a measured one from the Crystallography Open Database"}, "ground_state": {"method": "r²SCAN", "program": "our DFT code", "energy_above_hull_meV_per_atom": 0, "magnetic_order": "none"}, "run_times": {"this_property": ["Our DFT code, r²SCAN single point with density of states, 2 runs (20 atoms, 48 k-points, 486-point k-mesh for the density of states): 37 to 39 s each on 16 vCPUs (AMD EPYC).", "Of these, the runs added for the analysis of the shells (methods run: r²SCAN) used 10 vCPU-minutes.", "Of these, the runs added for the analysis of the band edges (methods run: r²SCAN) used 9.9 vCPU-minutes.", "A calculation may also rest on runs that weren't added for it."]}}